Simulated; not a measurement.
{"property": "core-level binding energies and their shifts (XPS)", "surface": "amorphous Al₂O₃ with 7.2 OH per nm²", "species": "What this step leaves on the surface.", "step": "First ligand exchange, on amorphous Al₂O₃ with 7.2 OH per nm²: SiH₃(NiPr₂) binds at O–H and loses NiPr₂ as HNiPr₂", "equation": "O–H* + SiH₃(NiPr₂) → O–SiH₃* + HNiPr₂", "notation": "A star marks what is bound to the surface. NiPr₂ is diisopropylamido.", "molecules": ["SiH₃(NiPr₂), (diisopropylamino)silane (DIPAS)", "HNiPr₂, diisopropylamine"], "structure_from": "r²SCAN+rVV10 in our DFT code relaxed it, after a search with a learned potential. In that functional the step's energy is -1.03 eV, where a negative one is downhill. That doesn't show that the step occurs, and the product may have lower forms.", "series": ["Core levels after a step on several surfaces: SiH₃(NiPr₂) binds at X–H and loses NiPr₂ as HNiPr₂, changing the surface"], "slab": "The slab was cut from a glass that the learned potential PET-MAD-S 1.6 quenched from the melt, and that r²SCAN+rVV10 relaxed to zero stress. Its lower part is held, and carries three split water molecules. That potential placed the water, and annealed the slab, and r²SCAN+rVV10 then chose among several forms. Here its cell has 36 Al, 61 O, 16 H and Si in all, on 1.11 nm², which makes 0.90 of the added species per nm². This is one patch of 1.1 nm² of one glass, whose sites differ from each other and from other patches'. The clean face is metastable, as a rearranged form of a slab of 111 atoms lies about 1.0 eV lower in r²SCAN+rVV10.", "definition": "A binding energy is the energy that takes one electron out of that atom's core shell, with the other electrons relaxed and the nuclei held, as in the main line of an X-ray photoelectron spectrum (XPS). It counts from the clean face's vacuum level, with the substrate's own lines held where they are on the clean face, as spectra are aligned in practice. A measured spectrum counts from the sample's Fermi level, and so lies several eV lower, so it's the distances between the lines here, the substrate's included, that compare with one. A shift is this line less the other, so that a positive one is a higher binding energy. Its initial-state part is the change in the depth of the shell's Kohn–Sham level without a hole, and its final-state part is the rest, which is negative where the hole is better screened. Satellites, multiplets and vibrations are left out.", "method": "Plane-wave PAW DFT in VASP 6.6.1, in r²SCAN, HSE06 and PBEsol, all on that one structure, with a cutoff of 450 eV, real-space projectors, Gaussian smearing of 0.05 eV, the Γ point, and the Coulomb kernel cut off across the vacuum. The PAW files are Al_GW, O, H and Si_GW. Each energy is the difference of two self-consistent total energies, with and without the hole (ΔSCF). The hole is spherical and has no spin, and the rest of the core is frozen. The runs have no spin. The electron leaves the slab. Our own classical correction turns the thin slab, with a hole in every cell, into a thick solid with one hole. It treats the hole as a charge in a layered dielectric (after Komsa and Pasquarello, Phys. Rev. Lett. 110, 095505, 2013), whose permittivity is the slab's own answer to a field in r²SCAN. With a hole the bands' fillings are held, with few or no empty bands, so VASP's warnings of too few bands and of their order are expected. The energy is minimised until a step gains under 3 meV, or for at most 16 steps (twice, if those still gain over 30), in PBEsol from the ground state's orbitals, and then in each other functional from the last one's. That aims at the state which grows out of the ground state, though where the hole pulls an empty level down, electrons can drift into it. Charges are Bader's, from critic2, and count the hole's own. They're only a rough guide to a shift, since a hole makes its atom's basin swell, and the border between two atoms of one element moves easily. So a species' gain of Bader electrons overstates what the hole draws from the slab, most of all where its atom is bonded to the surface. A bond here is a distance within about 0.4 Å of the sum of two covalent radii. For H that is 0.3 Å, so a line's fragment may be named without an H that bridges to the surface.", "scale": "The calculation gives only differences, so each functional is made to match one measured line of each element, which no shift depends on: Si 2p3/2 at 107.1 eV in SiH4 gas (our estimate from the 107.3 eV that Ozaki et al., 2016 give for Si 2p, which we take for the doublet's centre); O 1s at 539.9 eV in H2O gas (as given by Ozaki et al., 2016); Al 2p3/2 at 72.7 eV from the Fermi level in aluminium (as given by Preobrajenski et al., 2021), with HSE06 made to match r²SCAN on AlCl3 gas instead. ", "known_errors": "Our lab check was on OH, water and small molecules on oxides, half of them on TiO₂. r²SCAN missed 14 measured shifts between two lines of one element in one sample by 0.30 eV on average, or 11% of their mean size (HSE06 by 0.31 eV and PBEsol by 0.29 eV), and by 1.1 at most, and had the right sign in 14 of the 14 of 0.2 eV or more. It missed 4 distances between lines of unlike elements by 0.34 eV on average, or 0.16% (HSE06 by 0.26 eV and PBEsol by 0.53 eV), and by 0.5 at most. That met our own marks. It had no case like this one, with such a species on this sort of substrate, so these values' errors may be larger. The scale of Al is set in a metallic crystal, and carries over to other materials less well. On such scales r²SCAN's binding energies of gases were off from measurements by -0.1 to +0.1 eV for Sn, -1.2 to -0.3 eV for Ti, -1.1 to -0.3 eV for Cr, +0.3 to +0.4 eV for Fe and +0.2 to +0.9 eV for Co (at most 0.3%), and no other element was tested. A distance between such a line and another element's has that error too, and shifts between like compounds should be surer. On the molecules by which we chose the PAW files, r²SCAN's shifts differed on average from those of all-electron PySCF, whose whole core relaxes, by 0.18 eV for Si (7%; 6 molecules; 0.11 eV in the final-state part alone), 0.03 eV for O (2%; 8 molecules; 0.05 eV in the final-state part alone) and 0.15 eV for Al (6%; 6 molecules; 0.09 eV in the final-state part alone). In tests on a few insulators and semiconductors, a line moved by 0.03 eV on average and 0.16 at most with the holes twice as far apart, at the same coverage (21 holes, in PBEsol); by 0.03 eV on average and 0.10 at most with a thicker slab (9 holes, in PBEsol); by 0.01 eV on average and 0.08 at most with a finer k-mesh (15 holes, in PBEsol); by 0.03 eV on average and 0.13 at most with a cutoff of 600 eV and exact projectors (9 holes, in r²SCAN). Between our thin slabs of one compound, the distance of the substrate's own lines from each other varies by up to about 0.4 eV (0.7 in SrTiO₃). No shift of a surface species from a free molecule was checked against measurements, and such a one also has the error of the face's vacuum level. The lines are for this coverage, and include the field of the species in the other cells. In three PBEsol tests outside metals, a quarter of the coverage moved a line by 0.14 to 0.37 eV, or 14 to 27% of the species' change to the vacuum level. A line also depends on its structure: bonds 0.02 Å shorter moved one molecule's Hf 4f by 0.22 eV.", "substrate": {"about": "Its own lines are of a hole on one atom near the clean slab's middle, which is only 5 Å under its outermost atoms, moved by their initial-state shifts to the mean of that element's atoms there.", "binding_energy_eV": {"Al 2p3/2": {"r²SCAN": 79.2, "HSE06": 79.16, "PBEsol": 78.93}, "O 1s": {"r²SCAN": 536.03, "HSE06": 535.99, "PBEsol": 536.04}}, "standard_deviation_of_those_atoms'_levels_in_r²SCAN_eV": {"Al": 0.38, "O": 0.44}, "electronic_permittivity_in_the_slab's_middle_in_r²SCAN": 2.8, "change_of_the_vacuum_level_from_the_clean_face's_in_r²SCAN_eV": 0.12}, "lines": [{"line": "Si 2p3/2", "atom": "Si1", "which_is": "Si in SiH3, bonded to 3 H, and to O of the surface", "atoms_like_it_with_itself": 1, "bond_lengths_ang": {"H": [1.48, 1.5, 1.5], "surface O": [1.61]}, "height_over_the_clean_face's_outermost_heavy_atom_ang": 0.2, "binding_energy_eV": {"r²SCAN": 106.08, "HSE06": 106.1, "PBEsol": 105.96}, "shifts": [{"from": "free SiH3(NiPr2)'s Si bonded to 3 H and N", "eV": {"r²SCAN": -0.34, "HSE06": -0.35, "PBEsol": -0.43}, "initial-state_part_in_r²SCAN_eV": 0.21, "final-state_part_in_r²SCAN_eV": -0.55}], "in_r²SCAN": {"bader_charge_without_and_with_the_hole_e": [2.79, 2.18], "species'_gain_of_bader_electrons_with_the_hole": 0.28, "correction_for_the_hole's_images_already_included_eV": 3.0}}, {"line": "O 1s", "atom": "O2", "which_is": "surface O bonded to Al, and to Si of the species", "atoms_like_it_with_itself": 1, "bond_lengths_ang": {"Al": [1.73], "species Si": [1.61]}, "height_over_the_clean_face's_outermost_heavy_atom_ang": -0.1, "binding_energy_eV": {"r²SCAN": 535.96, "HSE06": 535.89, "PBEsol": 535.98}, "shifts": [{"from": "the substrate's own line", "eV": {"r²SCAN": -0.08, "HSE06": -0.1, "PBEsol": -0.06}, "initial-state_part_in_r²SCAN_eV": -0.56, "final-state_part_in_r²SCAN_eV": 0.48}], "in_r²SCAN": {"bader_charge_without_and_with_the_hole_e": [-1.62, -0.89], "correction_for_the_hole's_images_already_included_eV": 2.94}}], "agreement_of_the_functionals": {"shifts_whose_sign_they_agree_on": 1, "shifts_whose_sign_they_disagree_on": 0, "other_shifts_within_0.1_eV_of_zero_in_one_or_more": 1, "their_mean_span": "0.06 eV, or 29% of the shifts' mean size"}, "clean_face's_top_atoms'_binding_energies_in_r²SCAN_eV": ["O bonded to H and 2 Al, 1.3 Å deep: 537.32", "O bonded to H and 2 Al, 2.4 Å deep: 537.54", "O bonded to H and Al, 0.0 Å deep: 536.31", "O bonded to H and Al, 0.5 Å deep: 537.19", "O bonded to H and 3 Al, 2.9 Å deep: 537.35", "O bonded to 3 Al, 2.8 Å deep: 535.97", "O bonded to 3 Al, 2.8 Å deep: 536.76", "O bonded to 2 Al, 2.5 Å deep: 535.84"], "structure": {"about": "In Å, with z along the outward normal. The atoms with lines are numbered, and the rest of the species and the slab's nearest atoms follow.", "cell_ang": [[10.363, 0.0, 0.0], [-0.074, 10.699, 0.0], [0.0, 0.0, 23.0]], "atoms": ["Si1 0.00 0.00 0.00", "O2 -1.20 1.02 -0.33", "H 0.96 0.58 0.97", "H 0.76 -0.38 -1.24", "H -0.51 -1.29 0.57", "Al -2.26 1.09 -1.69", "H -2.33 -2.46 0.01", "H 2.85 -2.03 -1.65", "H 0.17 1.83 -2.85", "O -2.05 -0.51 -2.60", "O -3.82 0.16 -1.16", "O -0.79 1.49 -3.17", "Al -0.67 -0.22 -3.81", "O -2.78 2.72 -2.16", "O 1.23 0.01 -4.21", "O -2.89 -2.69 -0.73", "O 2.87 -2.12 -2.62", "O 1.52 2.31 -2.72", "H -0.17 -3.74 -1.45", "O -0.12 -1.90 -3.98", "Al 2.41 1.17 -3.68", "O 1.99 -3.48 -0.83", "H -4.51 0.41 -0.54"]}, "run_times": ["the ground state of a slab in VASP, in PBEsol and then r²SCAN and then HSE06, with its answer to a field (114 atoms): 938 s on 16 vCPUs (AMD EPYC).", "a core hole of a slab in VASP, in PBEsol and then r²SCAN and then HSE06, 2 runs (114 atoms): 366 to 493 s each on 16 vCPUs (AMD EPYC, Intel Xeon)."]}